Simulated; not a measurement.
{"subject": "Segregation of P in place of Ti to the (131) twin boundary of TiSi2 (C54)", "series": ["Guests in place of Ti at the (131) twin boundary of TiSi2 (C54), in which the guest changes", "P in place of Ti at the grain boundaries of TiSi2 (C54), in which the boundary changes"], "method": "Plane-wave PAW r²SCAN, at a cutoff of 360 eV, with no spin–orbit coupling, zero-point energy or entropy. The periodic cell has 144 sites and one guest for every 0.73 nm² of the boundary, 8.3 Å from its images. Its size is fixed, and its second boundary, whose atoms are held, is 13.7 Å away. The learned potential PET-MAD proposed forms at the boundary from 48 starts. r²SCAN relaxed 9 of those forms, mostly the likeliest to be lowest. The perfect crystal, in a cell of 96 sites, was searched likewise. Throughout, the perfect crystal included, the guest replaces one Ti atom. It may prefer another sort of site, which isn't compared here. A guest beside a vacancy wasn't tried, and a large one may lie lower there. Relaxations ran to 0.015 eV/Å, looser than the program's default, on 5 k-points with a Gaussian smearing of 0.25 eV. Each energy is a single point on 27 k-points, at a smearing of 0.15 eV, with a search for lower electronic states, extrapolated to no smearing. In those the program solves a few k-points and interpolates to the rest, which isn't its default, and the search's trials take a coarser mesh. The other cells' meshes are about as dense. The other methods are such single points on r²SCAN's lowest structures, scaled to their own volume of TiSi2: PBEsol (330 eV, lengths × 0.996) and RPBE (330 eV, lengths × 1.0114). Neighbours are an element's atoms up to 1.25 times as far as its nearest. A segregation energy is a form's energy less that of the guest's lowest form in the perfect crystal, so a negative one means that the boundary binds it. Whether the guest would dissolve or precipitate isn't tested.", "known_errors": "In our tests on 6 cases in conducting compounds, twice the area moved the lowest segregation energy by 0.03 eV on average (3% of the mean size, and at most 0.05 eV), and the change in the work of separation by 0.02 eV on average (2% of the mean size, and at most 0.03 eV). Harder searches on other potentials found a form over 0.05 eV lower, in the bulk or at the boundary, in 1 of 20 random cases, and on the faces in 1 of 20. The wider cells were of NiAl, RuAl and TiN, the searches were in those, ZrN and TaN, and neither had a silicide or an antisite.", "lab_check": "Too few measurements could be compared to pass or fail our segregation energies in conducting compounds. Against the only one, a loosely measured free energy in NiAl, r²SCAN bound the guest too strongly, by 438% of the measured size.", "clean_boundary": {"method": "r²SCAN", "crystal": "C54", "disorientation_deg": 66.71, "energy_J_m2": 0.543, "excess_volume_A": -0.03, "work_of_separation_J_m2": 3.09, "roomiest_hole_radius_A": 1.89, "roomiest_hole_radius_in_the_bulk_A": 1.74, "repeat_in_coincidence_cells": 1, "found_by": "A search of 1,175 trials on interatomic potentials, ranked by the learned PET-MAD, varied the grains' slide, the boundary's number of atoms and its repeat, at the crystal's composition. r²SCAN relaxed the lowest candidates, and this is the lowest of those that ended soundly, or the simplest that ties with it."}, "in_the_perfect_crystal": [{"form": "in place of Ti", "r²SCAN": {"site_without_the_guest": {"neighbours": "10 Si at a mean 2.67 Å and 4 Ti at a mean 3.19 Å", "Voronoi_volume_A3": 14.0}, "guest_off_that_site_A": 0.76, "guest_to_neighbours_A": {"Si": [2.21, 2.21], "Ti": [2.7, 2.73]}, "guest_Voronoi_volume_A3": 15.2, "largest_move_of_the_host_A": 0.27, "guest_Bader_charge_e": -1.41}}], "at_the_boundary": [{"form": "in place of Ti, 0.8 Å from the plane", "such_places_per_nm2": 2.74, "r²SCAN": {"site_without_the_guest": {"neighbours": "9 Si at a mean 2.63 Å and 5 Ti at a mean 3.28 Å", "Voronoi_volume_A3": 14.2}, "guest_off_that_site_A": 0.95, "guest_to_neighbours_A": {"Si": [2.43, 2.46, 2.46, 2.53, 2.61, 2.73], "Ti": [2.46, 2.51]}, "guest_Voronoi_volume_A3": 13.7, "largest_move_of_the_host_A": 0.74, "guest_Bader_charge_e": -1.15, "segregation_energy_eV": -1.15}}, {"form": "in place of Ti, 2.4 Å from the plane (the roomiest site)", "such_places_per_nm2": 2.74, "r²SCAN": {"site_without_the_guest": {"neighbours": "10 Si at a mean 2.68 Å and 4 Ti at a mean 3.33 Å", "Voronoi_volume_A3": 14.3}, "guest_off_that_site_A": 0.82, "guest_to_neighbours_A": {"Si": [2.33, 2.4, 2.46, 2.56, 2.58, 2.74], "Ti": [2.5]}, "guest_Voronoi_volume_A3": 14.2, "largest_move_of_the_host_A": 0.27, "guest_Bader_charge_e": -1.08, "segregation_energy_eV": -0.97}}, {"form": "in place of Ti, 1.4 Å from the plane", "such_places_per_nm2": 2.74, "r²SCAN": {"site_without_the_guest": {"neighbours": "9 Si at a mean 2.62 Å and 5 Ti at a mean 3.17 Å", "Voronoi_volume_A3": 14.0}, "guest_off_that_site_A": 0.77, "guest_to_neighbours_A": {"Si": [2.2, 2.23, 2.66], "Ti": [2.59, 2.82, 3.02]}, "guest_Voronoi_volume_A3": 14.6, "largest_move_of_the_host_A": 0.29, "guest_Bader_charge_e": -1.45, "segregation_energy_eV": -0.42}}, {"form": "in place of Ti, 2.7 Å from the plane", "such_places_per_nm2": 2.74, "r²SCAN": {"site_without_the_guest": {"neighbours": "10 Si at a mean 2.67 Å and 4 Ti at a mean 3.19 Å", "Voronoi_volume_A3": 14.1}, "guest_off_that_site_A": 0.73, "guest_to_neighbours_A": {"Si": [2.21, 2.24, 2.73], "Ti": [2.57, 2.85]}, "guest_Voronoi_volume_A3": 14.7, "largest_move_of_the_host_A": 0.27, "guest_Bader_charge_e": -1.36, "segregation_energy_eV": -0.24}}, {"form": "in place of Ti, 0.4 Å from the plane", "such_places_per_nm2": 2.74, "r²SCAN": {"site_without_the_guest": {"neighbours": "10 Si at a mean 2.65 Å and 4 Ti at a mean 3.20 Å", "Voronoi_volume_A3": 14.0}, "guest_off_that_site_A": 0.93, "guest_to_neighbours_A": {"Si": [2.28, 2.3, 2.44, 2.52, 2.58], "Ti": [2.67]}, "guest_Voronoi_volume_A3": 15.0, "largest_move_of_the_host_A": 0.47, "guest_Bader_charge_e": -1.32, "segregation_energy_eV": -0.1}}, {"form": "in place of Ti, 3.4 Å from the plane (the tightest site)", "such_places_per_nm2": 2.74, "r²SCAN": {"site_without_the_guest": {"neighbours": "10 Si at a mean 2.66 Å and 4 Ti at a mean 3.22 Å", "Voronoi_volume_A3": 13.9}, "guest_off_that_site_A": 0.81, "guest_to_neighbours_A": {"Si": [2.24, 2.26, 2.59, 2.79], "Ti": [2.53, 3.03]}, "guest_Voronoi_volume_A3": 14.4, "largest_move_of_the_host_A": 0.29, "guest_Bader_charge_e": -1.33, "segregation_energy_eV": -0.09}}], "lowest_form": {"segregation_energy_eV": {"r²SCAN": -1.15, "PBEsol": -1.24, "RPBE": -1.06}, "agreement": "The methods agree on the sign. In r²SCAN, PBEsol and RPBE the boundary binds the guest. They span 0.18 eV, or 15% of the largest."}, "cohesion": {"method": "The cell is parted at the weakest cut that was found for the clean boundary (others may be as weak) by 13 Å of vacuum, with a dipole correction, and relaxed. The change in the work of separation is the guest's energy on the faces less that in its lowest form at the boundary (Rice and Wang's measure), so a positive one strengthens it and a negative one embrittles it. This is ideal brittle parting, with no plasticity, and it matters only as far as the guest gathers there. r²SCAN relaxed 5 of the potential's forms on the faces.", "lab_check": "Too few measurements could be compared to pass or fail our changes to cohesion in conducting compounds. r²SCAN had the right sign for 0 of 2 guests that mechanical tests find to strengthen NiAl's boundaries, or for 2 of 2 with the guest left where the cut finds it. No other compound was checked.", "with_the_guest_in_its_lowest_form_on_or_just_under_either_face": {"form": "1.1 Å beyond the outermost plane of a face that ends in Si and Ti, with one Ti site left empty 3.1 Å away", "r²SCAN": {"site_without_the_guest": {"neighbours": "7 Si at a mean 2.67 Å and 2 Ti at a mean 3.12 Å"}, "guest_off_that_site_A": 3.09, "guest_to_neighbours_A": {"Si": [2.32, 2.33, 2.41], "Ti": [2.67]}, "largest_move_of_the_host_A": 0.23, "guest_Bader_charge_e": -1.22, "change_in_work_function_eV": 0.54, "segregation_energy_eV": -4.21}, "change_in_work_of_separation_eV_per_guest": {"r²SCAN": -3.07, "PBEsol": -2.64, "RPBE": -2.77}, "at_this_coverage": {"r²SCAN": {"J_m2": -0.67, "percent_of_the_clean_work": -21.8}}, "agreement": "The methods agree on the sign. In r²SCAN, PBEsol and RPBE it lowers the work of separation of the boundary. They span 0.43 eV, or 14% of the largest."}, "with_the_guest_left_where_that_cut_finds_it": {"form": "1.6 Å beyond the outermost plane of a face that ends in Si and Ti, with one Ti site left empty on the other face", "r²SCAN": {"site_without_the_guest": {"neighbours": "8 Si at a mean 2.61 Å and 3 Ti at a mean 3.18 Å"}, "guest_to_neighbours_A": {"Si": [2.18], "Ti": [2.45, 2.48]}, "largest_move_of_the_host_A": 0.28, "guest_Bader_charge_e": -1.3, "change_in_work_function_eV": 0.5, "segregation_energy_eV": -2.8}, "change_in_work_of_separation_eV_per_guest": {"r²SCAN": -1.65, "PBEsol": -1.12, "RPBE": -1.46}, "at_this_coverage": {"r²SCAN": {"J_m2": -0.36, "percent_of_the_clean_work": -11.7}}, "agreement": "The methods agree on the sign. In r²SCAN, PBEsol and RPBE it lowers the work of this parting, which isn't the easiest. They span 0.53 eV, or 32% of the largest."}}, "structure": {"about": "The lowest form at the boundary, relaxed in r²SCAN, in Å, from the guest outwards. The boundary is normal to z.", "cell": [[6.264, 7.484, 0.0], [-3.506, 7.484, 0.0], [0.0, 0.0, 27.433]], "atoms": "P 0.00 0.00 0.00; Si -2.36 -0.45 -0.38; Ti 1.38 2.00 -0.38; Si 2.39 -0.51 -0.28; Si 1.40 0.37 1.99; Ti -1.05 0.90 -2.10; Si -1.10 2.27 0.19; Si 0.11 -1.51 -2.12; Si -1.11 0.13 2.49; Si 1.39 0.51 -2.74; Si 1.23 -2.87 -0.16; Si -1.19 -2.96 -0.35; Si 0.14 -2.44 2.50; Ti -2.35 -2.03 1.85; Si 0.24 3.02 2.01; Ti 2.59 -2.01 1.88; Si 0.24 3.06 -2.58; Si -3.50 0.48 1.90; Ti -2.30 -1.98 -2.63; Ti 2.57 -1.98 -2.58; Si 3.85 1.54 0.36; Ti -2.22 2.58 2.49; Si -3.49 0.56 -2.64; Ti 0.21 1.43 4.18; Ti 3.81 0.88 -2.09; Ti 2.67 2.58 2.43; Si 0.21 4.43 -0.35; Si 1.39 -1.05 4.18; Si 3.86 0.14 2.45; Si -1.06 -0.66 -4.43; Si 2.70 3.26 -2.22; Si 2.58 4.18 0.12; Si -1.14 -4.45 1.83; Si 1.31 -4.23 -2.30; Ti -1.05 -1.43 4.73; Ti 0.24 1.48 -4.97; Si 1.39 -1.00 -4.91; Si -1.16 -4.42 -2.53; Si -2.21 1.86 -4.39; Ti 0.12 -3.14 -4.36; Si -2.23 1.04 4.79; Ti 0.00 -5.43 -0.39; Si 2.68 1.88 -4.38; Si -3.49 -1.04 4.18; Si 2.66 1.05 4.77; Si -0.97 3.93 4.25; Si 1.51 5.09 2.51; Si 3.82 -0.65 -4.44; Si -2.34 -3.57 4.22; Si 0.10 -3.88 4.70; Si 1.48 3.58 4.72; Si -3.50 -1.00 -4.94; Ti 1.51 4.35 -4.36; Si -0.93 3.97 -4.98; Si 0.20 -0.09 6.51; Si -2.31 -3.52 -4.98; Si 1.53 5.97 -2.31; Ti 1.46 6.60 0.18; Si -0.96 2.45 6.43; Ti -2.20 0.35 -6.67; Si -1.03 -2.12 -6.63; Ti 1.36 -2.57 6.50; Ti 2.68 0.35 -6.66; Si 0.24 -0.05 -7.28; Si -2.24 -0.44 7.02; Si 1.51 2.83 -6.70; Ti -1.16 -6.04 4.21; Ti 1.48 2.05 7.04; Si 2.64 -0.43 7.01; Si -0.93 2.49 -7.21; Ti 0.33 6.06 4.75; Si -1.08 -2.96 7.08; Ti 1.42 -2.51 -7.23; Ti -3.52 -2.56 6.48; Ti -1.14 -6.00 -4.97; Si -4.68 -0.09 6.52; Si 0.13 -4.65 -6.70; Si 0.30 4.53 7.08; Ti -3.46 -2.52 -7.24; Si -2.34 -5.03 6.43; Si 0.35 5.36 -6.63; Si -4.64 -0.05 -7.29; Ti -0.98 0.92 8.74; Si 0.18 -1.56 8.75; Ti 0.10 -5.43 7.04; Si -2.30 -4.99 -7.21; Si 1.53 1.35 -8.93; Si -2.19 -1.18 -8.99; Si 2.70 -1.18 -8.99; Si 1.46 0.53 9.33; Ti -0.91 0.97 -9.51; Si 0.26 -1.51 -9.49; Ti 3.91 0.92 8.74; Si -3.36 1.35 -8.93; Ti -1.03 -3.65 -8.96; Ti 0.35 3.84 -8.96; Si 0.32 3.04 9.27; Si 1.38 -4.08 8.78; Si 2.76 3.41 8.77; Ti -2.25 -1.94 9.37; Ti 2.63 -1.94 9.36; Si -3.42 0.53 9.34; Si -1.06 -4.44 9.27; Ti 3.97 0.97 -9.51; Si 1.41 -4.04 -9.54; Si 2.79 3.45 -9.54; Si 1.56 5.92 8.74; Si -0.98 -0.66 11.18; Si 1.64 5.98 -9.49; Ti 1.53 -0.17 -11.27; Si -2.16 1.83 11.05; Si 0.38 2.29 -11.27; Si 2.72 1.83 11.05; Ti 0.13 -3.11 11.13; Si 1.43 -0.86 11.51; Ti 0.30 1.52 11.59; Si -2.20 -2.66 -11.20; Ti -3.36 -0.17 -11.27; Si 3.91 -0.66 11.18; Si -0.92 -0.60 -11.83; Si -3.45 -0.86 11.51; Ti 1.50 4.37 11.13; Si -0.95 3.89 11.39; Si -2.05 1.96 -11.77; Si -2.33 -3.59 11.39; Si -0.82 4.82 -11.20; Ti 0.25 -3.05 -11.88; Si 2.83 1.96 -11.77; Si -1.00 -5.20 -11.27; Si 3.97 -0.60 -11.83; Ti 1.63 4.43 -11.88; Ti -1.08 -5.96 11.59; Si 0.34 0.85 -13.38; Ti -2.09 0.42 13.35; Si -0.89 -1.97 13.38; Ti 2.80 0.42 13.35; Si 1.73 2.81 13.34; Si 1.60 -1.77 -13.58; Ti -0.75 3.33 -13.54; Si -3.28 -1.77 -13.58; Si 0.35 -4.67 13.34; Ti -2.13 -4.16 -13.54; Si 0.49 5.52 13.38; Si -1.04 -6.63 -13.38"}, "run_times": ["relaxations with the learned potential PET-MAD, which propose the guest's sites, 3 runs (96 to 144 atoms): 126 to 288 s each on 16 vCPUs (AMD EPYC).", "r²SCAN relaxation, 24 runs (96 to 144 atoms): 70 to 868 s each on 8 vCPUs (AMD EPYC, Intel Xeon).", "r²SCAN single point, with a search for lower electronic states, in the DFT code, 2 runs (96 atoms): 284 to 979 s each on 8 vCPUs (AMD EPYC, Intel Xeon).", "PBEsol stresses of the perfect crystal, for its lattice, in the DFT code (6 atoms): 76 s on 16 vCPUs (AMD EPYC).", "PBEsol single point, with a search for lower electronic states, in the DFT code, 2 runs (96 atoms): 136 to 220 s each on 8 vCPUs (AMD EPYC).", "RPBE stresses of the perfect crystal, for its lattice, in the DFT code (6 atoms): 59 s on 16 vCPUs (AMD EPYC).", "RPBE single point, with a search for lower electronic states, in the DFT code, 2 runs (96 atoms): 115 to 164 s each on 8 vCPUs (AMD EPYC, Intel Xeon).", "r²SCAN single point, with a search for lower electronic states, in the DFT code, 3 runs (144 atoms): 28 to 53 s each on one H200.", "r²SCAN single point, with a search for lower electronic states, in the DFT code, 6 runs (144 atoms): 252 to 367 s each on 16 vCPUs (AMD EPYC, Intel Xeon).", "PBEsol single point, with a search for lower electronic states, in the DFT code (144 atoms): 256 s on 16 vCPUs (AMD EPYC).", "PBEsol single point, with a search for lower electronic states, in the DFT code, 2 runs (144 atoms): 16 to 20 s each on one H200.", "RPBE single point, with a search for lower electronic states, in the DFT code (144 atoms): 170 s on 16 vCPUs (AMD EPYC).", "RPBE single point, with a search for lower electronic states, in the DFT code, 3 runs (144 atoms): 17 to 21 s each on one H200.", "r²SCAN relaxation, 4 runs (144 atoms): 10 to 21 s each on one H100.", "r²SCAN single point, with a search for lower electronic states, in the DFT code (144 atoms): 43 s on one H100.", "PBEsol single point, with a search for lower electronic states, in the DFT code, 2 runs (144 atoms): 22 to 26 s each on one H100.", "RPBE single point, with a search for lower electronic states, in the DFT code (144 atoms): 23 s on one H100."]}